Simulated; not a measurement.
{"formula": "Zr2AuIn", "space_group": "Pmmm", "property": "plasma frequency and Fermi velocity", "method": {"name": "r²SCAN", "program": "The DFT code and BoltzTraP2 26.3.1", "known_error": "In our tests on 28 metals, its plasma frequencies missed the measured ones by 13% in the median and were mostly too high, most of all in the magnets Fe and FeSn, at 1.7 and 2.6 times the measured."}, "notes": ["BoltzTraP2 interpolated the bands from 224 irreducible k-points. The sums over the Fermi surface are at 300 K, without spin–orbit coupling. The plasma frequency is Drude's, unscreened. All electrons are taken to have one mean free path λ, which isn't calculated. Correlations that make electrons heavier are left out.", "These are the figures of the magnetic order that is given, and can change much with that order."], "caution": "The crystal's structure or ground state is in some doubt; see the notes after the results.", "structure": {"cell": {"a": 3.204, "b": 4.232, "c": 6.125}, "sites": [["Zr", "2q", 0, 0, 0.2394], ["Au", "1f", 0.5, 0.5, 0], ["In", "1h", 0.5, 0.5, 0.5]], "relaxed_in": "r²SCAN", "starting_structure": "a calculated one from the Alexandria database"}, "values": {"plasma_frequency_eV": 3.58, "rms_fermi_velocity_1e5_m_per_s": 4.44, "resistivity_times_mean_free_path_1e-16_ohm_m2": 18.7, "lowest_plasma_frequency_eV": 3.28, "highest_plasma_frequency_eV": 4.09, "resistivity_times_mean_free_path_along_best_axis_1e-16_ohm_m2": 13.7, "resistivity_times_mean_free_path_along_worst_axis_1e-16_ohm_m2": 23.3}, "ground_state": {"method": "r²SCAN", "program": "dft", "energy_above_hull_meV_per_atom": 43, "magnetic_order": "antiferromagnetic"}, "notes_on_the_results": {"notes": ["The plasma frequency is 4.09 eV along a, 3.31 along b and 3.28 along c, with a root mean square of 3.58. On their own k-mesh, these sums have 0.52 states per eV and atom at the Fermi level.", "The resistivity times λ is 13.7 × 10⁻¹⁶ Ω m² along a, 22.5 along b and 23.3 along c, with a harmonic mean of 18.7.", "The remaining notes are on the crystal's structure and ground state.", "Another structure of this formula, one from Alexandria in space group P4/mmm, lies 19 meV per atom below the crystal.", "DFT often gives a metal weak moments that the real one lacks, so this one's may not be real.", "Against the structure on which the magnetic orders were first compared, the lowest one's relaxation strains the crystal by up to 2.3%."]}, "run_times": {"this_property": ["r²SCAN single point with band energies, 3 runs (8 atoms, 1,248 k-points, spin-polarised): from 45 s (bands at 96 k-points) to 52 s (bands at 224 k-points) on 16 vCPUs (Intel Xeon), summing to 2.4 min.", "BoltzTraP2, band interpolation and Boltzmann transport, 2 runs (8 atoms): 10 s (14 bands, 96 irreducible k-points) and 10 s (16 bands, 224 irreducible k-points) on 4 vCPUs (AMD EPYC).", "Together these used 39 vCPU-minutes."]}}